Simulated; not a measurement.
{"formula": "FeNiRh", "space_group": "Imm2", "property": "orbital make-up of the electronic states", "method": {"name": "r²SCAN, with Löwdin's projections of the states", "program": "our DFT code", "known_error": "In our tests on 61 crystals, our DFT code and VASP agreed within 0.05 eV on a centre and 1 point on a share nine times in ten, but another choice of orbitals often changes a share by 10 to 60% of itself, and typically moves a centre by 0.1 eV, or by 0.3 for an early metal's d and 0.7 for a metal's p."}, "notes": ["Our DFT code projects the states on free atoms' orbitals, made orthogonal by Löwdin's method, and our own script averages over energy, so counts and shares are approximate.", "A shell's centre is the mean energy of the middle 80% of its filled states, over all its element's atoms, and its marks are the means around their 10% and 90% points. Its count includes its share of the bonds, so a formally empty shell has one too.", "Energies are from the Fermi level, and states are counted down to −12 eV. A shell may have gaps between its marks, so its centre is a mean and needn't be a level. Weight in a distant band can pull a mark far out, and the centre too.", "Densities of states are of both spins, and are converged to about 5%, except beside narrow peaks and in dips. Those at the Fermi level are averaged over about 0.1 eV, so beside a steep edge they take in its tail.", "The rest of the states lies in shells that aren't named, such as most elements' outer s, or in no orbital, as between the atoms. Most metals' empty p shells aren't projected on, so their neighbours' counts and shares take in part of that weight.", "The remaining notes are on the crystal's structure and ground state.", "r²SCAN puts the magnetic metals Cr, Fe and Co too low in energy beside many of their compounds, so one that has been made can seem unstable, most of all where that element is among its competing phases.", "r²SCAN can give a metal moments that are too large, or that the real one lacks, and can choose the wrong order."], "caution": "The crystal's structure or ground state is in some doubt; see the notes after the results.", "values": {"filled_shells": {"Fe 3d": {"electrons_per_atom": 6.5, "centre_eV": -3.7, "lower_mark_eV": -5.5, "upper_mark_eV": -1.4}, "Ni 3d": {"electrons_per_atom": 8.7, "centre_eV": -2.48, "lower_mark_eV": -4.4, "upper_mark_eV": -0.8}, "Rh 4d": {"electrons_per_atom": 8.4, "centre_eV": -2.89, "lower_mark_eV": -5.2, "upper_mark_eV": -0.8}}, "states_at_the_fermi_level_per_eV_per_atom": 0.71, "mean_states_per_eV_per_atom_in_ranges_from_the_fermi_level": {"−1.5 to 0 eV": 1.08, "−0.3 to 0 eV": 0.65, "0 to 0.3 eV": 0.98, "0 to 1.5 eV": 0.93}, "shares_at_the_fermi_level_percent": {"Ni 3d": 43, "Rh 4d": 25, "Fe 3d": 18, "the rest": 13}, "states_at_the_fermi_level_per_eV_per_atom_of_its_element": {"Fe 3d": 0.39, "Ni 3d": 0.93, "Rh 4d": 0.54}}, "structure": {"cell": {"a": 2.854, "b": 2.999, "c": 8.75}, "sites": [["Fe", "2a", 0, 0, 0], ["Ni", "2a", 0, 0, 0.3516], ["Rh", "2a", 0, 0, 0.6667]], "relaxed_in": "r²SCAN", "starting_structure": "a calculated one from the Alexandria database"}, "ground_state": {"method": "r²SCAN", "program": "our DFT code", "energy_above_hull_meV_per_atom": 97, "magnetic_order": "ferromagnetic"}, "notes_on_the_results": {"notes": ["Within 1.5 eV of the Fermi level the density of states, per eV and atom and averaged over about 0.1 eV, is highest (1.47) at −0.80 eV. Within 1.5 eV of the Fermi level it is lowest (0.57) at +0.50 eV.", "The remaining notes are on the crystal's structure and ground state.", "The crystal's relaxation moved far from the starting structure.", "The ground state leaves out spin–orbit coupling, which is strong on Rh, and can change or remove the moments, and with them the order and any gap."]}, "run_times": {"this_property": ["Our DFT code, r²SCAN single point with density of states (3 atoms, 13×13×13 k-mesh, 24×24×24 k-mesh for the density of states, spin-polarised): 98 s on 16 vCPUs (Intel Xeon)."]}}